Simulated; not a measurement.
{"formula": "AgSe5", "space_group": "Cc", "property": "Bader charges", "method": {"name": "r²SCAN+rVV10, with Bader's analysis of the density", "program": "our DFT code", "known_error": "In our tests on over 100 crystals, our DFT code's and VASP's mean charges of an element differed by 0.01 e in the median, and by about 0.3 e at most, in perchlorates, where our DFT code's match a calculation with all the electrons."}, "notes": ["Sites are numbered by element in the order of the structure's list, and are given only where an element's atoms differ by 0.05 e or more.", "A Bader charge is not an oxidation state: in a salt it's usually smaller, and in an alloy it also counts how the atoms share the space.", "Our own script averages the atoms' charges, and gives any maximum of the density on a bond between two like atoms of a non-metal or metalloid to those atoms.", "Electrons between the atoms, as in an electride, count as an atom's unless the density has a maximum there."], "values": {"mean_charges_e": {"Ag": 0.33, "Se": -0.07}, "charges_of_unlike_sites_e": {"Se1": 0.01, "Se2": -0.16, "Se3": -0.21, "Se4": -0.03, "Se5": 0.07}, "mean_basin_volumes_Å3": {"Ag": 21.8, "Se": 28.8}}, "structure": {"cell": {"a": 6.016, "b": 17.18, "c": 6.482, "beta": 95.77}, "sites": [["Ag", "4a", 0, 0.0188, 0], ["Se", "4a", 0.1634, 0.1973, 0.3678], ["Se", "4a", 0.2121, 0.4464, 0.7539], ["Se", "4a", 0.2618, 0.1326, 0.9354], ["Se", "4a", 0.3105, 0.0947, 0.5943], ["Se", "4a", 0.277, 0.3167, 0.8618]], "relaxed_in": "r²SCAN+rVV10", "starting_structure": "a calculated one from the Alexandria database"}, "ground_state": {"method": "r²SCAN+rVV10", "program": "our DFT code", "energy_above_hull_meV_per_atom": 138, "magnetic_order": "none"}, "run_times": {"this_property": ["Our DFT code, r²SCAN+rVV10 single point with Bader charges (12 atoms, 270 k-points): 40 s on 16 vCPUs (AMD EPYC)."]}}